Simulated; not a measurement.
{"film": "ScSi", "face": "ScSi(010)", "precursor": "Sc(Me-amd)Cp2", "co_reactants": ["SiH4", "H2"], "abbreviations": {"HMe-amd": "N,N'-dimethylacetamidine, C4H10N2", "Me-amd": "N,N'-dimethylacetamidinate, C4H9N2", "CpH": "cyclopentadiene, C5H6", "Cp": "cyclopentadienyl, C5H5"}, "about": "A calculated cycle of thermal atomic layer deposition (ALD), in growth on one face of the film itself, so it says nothing of nucleation on another material. Its values are calculated, and use a measurement only where they say so. The precursor and the process may never have been tried, and volatility wasn't calculated. * marks an adsorbed species, (g) a gas and (s) a solid. Formulas show which atoms are joined, and no multiple bonds.", "caveat": "In rev-vdW-DF2's tests of this slab with Cl, CO and an adatom, a finer k-mesh than the energies' moved an energy of adsorption by up to 0.01 eV (0.6%), a wider cell (where the site was the same) by 0.007 eV (0.3%), and more held layers by 0.02 eV (1.1%), where the percentages are of those energies' mean size. Its low work function can bring the program's warning of density in the vacuum, but 7.5 Å more vacuum moved the energies of HN(CH₃)₂, CH₃ and Br by at most 0.001 eV (0.1% of their binding).", "series": ["Thermal ALD on ScSi(010) with SiH4 and then H2, in which the metal's precursor changes", "Thermal ALD on ScSi(010) from Sc(Me-amd)Cp2, in which the co-reactant changes", "Thermal ALD from Sc(Me-amd)Cp2 and SiH4 and then H2, in which the film or its face changes"], "conditions": "Sc(Me-amd)Cp2 at 10 Pa for 2 s, then SiH4 at 100 Pa for 10 s, then H2 at 100 Pa for 10 s, each followed by 5 s in vacuum.", "method": {"slab": "The slab was cut from the crystal at rev-vdW-DF2's lattice (a = 3.975, b = 9.870, c = 3.658 Å), and is 7.6 Å thick, with its lowest 50% of atoms held and Sc and Si outermost. In rev-vdW-DF2 it had the lowest surface energy of 26 endings of 9 low-index faces that aren't polar, each in its smallest cell, at chemical potentials midway between those of the film's equilibria with its two neighbouring solids.", "dft": "Plane-wave PAW DFT in our DFT code. Each adsorbed fragment and each step was calculated alone on a slab about 11 to 14 Å wide. Learned potentials proposed poses and paths, and rev-vdW-DF2 gave the structures and the adsorbates' harmonic vibrations. r²SCAN+rVV10, optB88-vdW and RPBE are single points on those. optB88-vdW is close kin to rev-vdW-DF2, so their agreement shows little. RPBE has no dispersion, and can leave a molecule unbound on those structures, which acts as a false barrier to its landing, so its kinetics means little for bulky precursors.", "network": "The steps were listed by rule: the loss of each ligand, the scissions of small fragments, chosen transfers of H and of ligands, and the ways to volatile products. A step outside that list may be faster. A metal complex or silane that any of our cycles doses is taken only in the pose in which it lands, even where a step makes it on the face. Some have a form that is lower by 0.2 to about 2 eV, so such a step can be far too slow. A larger ligand breaks down only by the one or two routes that a rough search with the learned potential PET-MAD found easiest, and takes H in one order. That choice matters: for one Ru precursor, adding other cycles' carbon fragments cut the growth 7 to 600 times, and the precursor's own deposition thousands of times.", "rates": "Harmonic transition-state theory, on the adsorbates' own modes less a saddle's lowest, with those under 50 cm⁻¹ raised to that, and ideal gases with their full entropy. There's no tunnelling, and equivalent paths count once. Diffusion and a molecule's landing in its adsorbed state are assumed to have no barrier. An atom joins or leaves a solid, with no barrier, as a bare adatom. On a flat face a lone one usually lies well above the solid, so the last ligand may leave more easily at a real step or island. A metal atom can also do so with one of the face's O, as at a kink, and in a further run with one halogen. Either can give etching, which may or may not be real. Where DFT's layers of a compound film's own elements, or of Al or Zn, gather into islands, atoms also pass straight between those and the solids, which can speed etching as well as growth, though a step's values are a lone adatom's. Other atoms first have to leave theirs.", "simulation": "Our own mean-field rate equations, with 15 sites a nm² and nothing fitted to measurements, ran from the clean face for up to 100 cycles. Residues can go on building up for thousands, so even a growth that isn't marked as still changing may later fall, or stop. By-products never return, one with a metal, Si or B but no C or H leaves no faster than its vapour pressure in that functional allows (where it isn't also a reactant, and the calculated solids and 100 Pa of O2 can make it up; RPBE's is often many powers of ten above the others', and can give false etching), and the face keeps its structure. In a cycle, residues stay on top and block the face, and a solid that their chemical potentials favour is only noted. The precursor was also run by itself, on the steps that all its cycles on this face share, and once more with its metal's carbides, nitrides, oxides and phosphides free to grow and one atomic layer of the film within reach. Any carbon of its own can also become graphite, with no barrier, in a third such run, and in no other. In those three its own O, and its N except on a nitride, are crowded as its other fragments are. No other solid has a surface of its own, so the model can miss the growth of an oxide that ends a real window. The cycles ended sooner only where they repeated exactly, or were very slow to integrate. Any others are marked as still changing if their deposit varied by over 5% plus 0.005 atoms a nm² in the last 30, unless they swing. A swing's mean can depend on the time steps. The metal and each calculated compound of the film's two elements can grow, with no barrier to nucleation or to mixing, though a bare metal atom reaches a compound only through its pure solid, and one atomic layer of the earlier film can react in each cycle, or in the whole of a reactant's run by itself. Many windows rest on that depth. Si or B that nothing takes up stays adsorbed, so its dose limits itself by assumption. Bare foreign adatoms that are under 1e-20 a site name no solid, unless the face also holds islands of them, or bare carbon chains.", "crowding": "A fragment's binding weakens as in DFT's layers of it, or of one with the same two or more atoms other than H, and steeply beyond the densest, which a small cell can make too sharp for a large ligand. Any other, and NH3, is raised by the layer's spreading pressure times its van der Waals footprint, and if it's volatile by at most its binding. Any attraction in DFT's layers is left out, unless single atoms gather into islands. A gas with a calculated vapour pressure counts as volatile above 1e-4 Pa, a sharp switch that can itself start or stop the growth. Only this cycle's own layers lend their curves, so another cycle on this face may crowd the same fragment differently. A molecule that may lie on top of the layer takes almost no room, so one that evaporates slowly can pile up past a layer. A metal complex's saddle is raised as its reactants are, and any other by the mean of its two sides. There are no hydrogen bonds between unlike species, so NH3 and H2O are hindered too much. In 5678 of our rev-vdW-DF2 calculations of a fragment or a saddle in a layer of another, made after this rule was chosen, the mean rise was 0.52 eV, and 0.80 eV by this rule, whose mean error was 0.50 eV (77% of the rises' mean size). 40% of those layers were of O, CO, Cl or F, and 75% on pure metals. A full layer can jam, since a step's products need their whole size in it, which can give a false lack of growth. Growth can be very sensitive to those sizes: making one residue 7% smaller cut one cycle's a hundredfold, and giving fragments that differ only in H their own sizes, in place of one, moved some onsets by over 200 K, in several functionals alike. The model also assumes that H crowds only H, that bare metal atoms crowd only each other, that a co-reactant's own O, N, halogen, Si, B, Al or Zn species crowd only each other (but for O beside a halide or oxide precursor), and that all the rest crowd each other. In DFT's layers those groups do crowd each other. The assumption stands in for a real layer's defects and for reactions on top of it, so the groups' amounts can add up to more than a real face holds. One further run has a single group. Where a layer was calculated in two cells, and its lone fragment binds more strongly in the wider one than in the narrower, that gain is left out, as is any smaller repulsion."}, "checks_against_measurements": ["This model missed our pass mark against published processes (70% of each outcome right, and temperatures within 50 K, better than guessing their median and 75% in order). So did an earlier version, whose cases guided its changes. It ran at its own doses, on flat faces, and is fitted to no case, but wasn't built blind to any. Growth counted, self-limited or not, at any temperature that the paper tried, unless one foreign solid stayed favoured. The figures are rev-vdW-DF2's. Its new cases are too few for a pass. Of 6 processes that grew the metal, it grew it in 3, but all of those are just old cases with one more dose. In 6 that grew an oxide or a nitride, it grew no metal, but nothing else either. For 7 precursors, its temperatures of decomposition were a mean 219 K from the published ones (42% of the absolute temperature; +162 K with its sign), or 120 K (23%; +40 K) if their carbon can become graphite, against 85 K for guessing their median. Many of the published ones are only upper bounds, and one is disputed. On the old cases, which are no test of the changes, it grew the metal in 19 of the 24 that did (RPBE in 4, and rev-vdW-DF2 in 2 if every adsorbate crowds every other), and wrongly in 3 of the 11 that didn't. It was off by 78 K (16%; +58 K) in 18 lowest reported temperatures of growth, against 47 K for guessing, and by 267 K (50%; +255 K) in 8 of decomposition, or 126 K (24%; +37 K) with graphite, against 86 K. Temperatures outside 50 to 650 °C count as those ends, and without graphite 9 of the 15 precursors didn't decompose below 650 °C. Most of the processes that grew the metal burn the ligands of Ru, Rh or Ir, and none confirms the model's growth from a chloride, or of a silicide or an aluminide.", "The model also missed our pass mark on published processes for Co, Cu, Ni, Pt, W and four nitrides, with no silicide or aluminide among them. They were listed beforehand, but the model was then changed after runs on closely related cycles, and a few weren't calculated. In rev-vdW-DF2 it grew the metal in 13 of 15 that did (7 if every adsorbate crowds every other, and 4 in RPBE), though two of those were only a Cu precursor's own decomposition. The count stayed at 13 until more of nitrogen's steps were added, which made it 14, but that came after these results had been seen, so the gain is no test. It grew the metal in just 2 of 12 more that had been set aside as poorer tests. It grew a conducting nitride in 2 of 10 that did, and only from 450 °C. Of 28 that gave an oxide, another nitride or nothing, it wrongly grew the conductor in 11 (4 with that crowding), and nothing in 14. With O₂ or O₃ as the only co-reactant, all 12 processes of Co, Cu, Ni and W really gave oxides, but it gave the metal in 7. It was off by a mean 122 K (23% of the absolute temperature; +89 K with its sign) in 11 lowest reported temperatures of growth, most of all on the nitrides, against 79 K for guessing their median. In 11 temperatures of decomposition, many only bounds and none on Cu or Ni, it was off by 264 K (51%; +264 K), or 135 K (26%; +84 K) with graphite, against 66 K. Those figures count as 650 °C the 2 that didn't grow below that, and the 7 that didn't decompose (1 with graphite).", "Against the tabulated enthalpies of 26 whole reactions of 12 precursors (halides, carbonyls and RuO₄), for each molecule of precursor, the mean absolute error was 1.57 eV (47% of the mean size) in rev-vdW-DF2, 1.59 (47%) in r²SCAN+rVV10, 1.94 (57%) in optB88-vdW and 1.76 (52%) in RPBE. Every one was too far uphill in every method, so the methods' spread doesn't show this error. VASP repeated three of them in all but RPBE, and was a further 0.05 to 0.36 eV uphill (2% to 13% of the error). In rev-vdW-DF2, 93 differences between them of over 0.3 eV (5.1 on average) were 15% off, and 95% had the right sign. So rev-vdW-DF2 missed our pass mark (0.5 eV and 15%). For 3 that burn two precursors' ligands, the mean absolute error was 5.53 eV (8.9% of the mean size) in rev-vdW-DF2, 4.46 (7.1%) in r²SCAN+rVV10, 5.67 (9.1%) in optB88-vdW and 4.88 (7.8%) in RPBE. So rev-vdW-DF2 missed our pass mark (the same).", "Against 15 barriers of small molecules on Ru, Rh, Ir and NiAl, derived from measurements (three are those of functionals that match molecular beams, one of them RPBE), the mean absolute error was 0.41 eV (46% of the mean size) in rev-vdW-DF2, 0.50 (55%) in r²SCAN+rVV10, 0.35 (39%) in optB88-vdW and 0.16 (18%) in RPBE. On average rev-vdW-DF2 put the 7 from the gas 0.56 eV (77%) too low, the 5 splittings on the surface 0.29 eV (31%) too low and the 3 recombinations 0.28 eV (22%) too high. In rev-vdW-DF2, 29 differences between them of over 0.2 eV (0.87 on average) were 58% off, and 86% had the right sign. So rev-vdW-DF2 missed our pass mark (0.2 eV and 25%, with differences under 50% off and 85% right in sign). RPBE met it. Trends between faces are barely tested. No measured case had a halogen, a precursor or a large ligand, or was on Mo or a silicide.", "Against 9 binding energies of H, O and small molecules on Ru, Rh and Ir, derived from measurements, the mean absolute error was 0.33 eV (29% of the mean size) in rev-vdW-DF2, 0.49 (43%) in r²SCAN+rVV10, 0.33 (29%) in optB88-vdW and 0.29 (25%) in RPBE. In rev-vdW-DF2, all of them were too strong. RPBE's error is mostly that of NH₃ and two alkanes, which it binds too weakly or not at all. In rev-vdW-DF2, 7 differences between them of over 0.2 eV (0.61 on average) were 25% off, and 100% had the right sign. So rev-vdW-DF2 missed our pass mark (0.2 eV and 25%, with differences under 50% off and 85% right in sign). Trends between faces are barely tested. No measured case had a halogen, a precursor or a large ligand, or was on Mo or a compound."], "this_network": {"fragments": 85, "steps": {"with a saddle": 122, "with no saddle on their lowest proposed path": 3, "with an estimated top": 3, "left out for want of a value": 1}, "layers": 18, "left_out": ["Sc(Me-amd)Cp2* + H* → ScCp2* + HMe-amd*"]}, "how_steps_are_given": "Each functional's list is the reaction energy and the barrier (electronic, in eV), and log10 of the rate constant per second at 200, 300 and 400 °C. All are for the bare face, and count from reactants that lie apart, so crowding changes them. A rate is the constant times each reactant's coverage, and a landing's is for one site at its dose's pressure. The bonds and the prefactor are rev-vdW-DF2's, and the prefactor goes with the electronic barrier at 300 °C. The lists of fastest steps rank only scissions, chosen transfers and desorption, and not additions or most other reverse steps, which may be faster.", "cycle": {"simulation": "rev-vdW-DF2's at 450 °C", "outcome": "self-limited growth, with solid SiC favoured", "its last cycle's balance for each Sc atom, to two figures, without traces but with side reactions, which an endless supply of gas can make huge": "Sc(Me-amd)Cp2(g) + SiH4(g) → ScSi(s) + 2.2 CpH(g) + 0.97 C2H2(g) + 0.75 HCN(g) + 3.1 H2(g) + 0.62 N2(g) + 0.18 CH4(g)", "route": "One closed route along that cycle's net flows, for one unit of ScSi. Others run beside it, so its net reaction needn't be the balance. On balance this route takes up no H2.", "net": {"reaction": "Sc(Me-amd)Cp2(g) + SiH4(g) → ScSi(s) + 5/2 CpH(g) + 3/2 HCN(g) + 13/4 H2(g) + 1/4 N2(g)", "agreement": "The functionals disagree on the sign at 300 °C, where they differ by up to 1.77 eV, or 186% of its mean size.", "by_other_methods": {"about": "Enthalpy at 298 K, partly from measurement. The gases and the solid's free atoms are in each method, in Gaussians, with rev-vdW-DF2's vibrations. The atoms condense by their elements' measured enthalpies of sublimation (CRC Handbook, 2000), and a compound forms from its elements in rev-vdW-DF2. It has no spin–orbit coupling, whose lowering of a heavy atom would put deposition further downhill. No rate or simulation uses it. Against the tabulated enthalpies of 12 reductions of gaseous halides and oxides by H₂, the mean absolute error was 0.46 eV (20% of the mean size) in ωB97M-V, 0.55 (23%) in ωB97M(2) and 0.35 (15%) in CCSD(T). So ωB97M-V missed our pass mark (0.5 eV and 15%). On the 26 reactions by which the slabs' methods were checked, the mean absolute error was 0.72 eV (21% of the mean size) in ωB97M-V, 0.85 (25%) in ωB97M(2) and 0.32 (9.4%) in CCSD(T). On the 3 that burn ligands, the mean absolute error was 1.68 eV (2.7% of the mean size) in ωB97M-V, 1.68 (2.7%) in ωB97M(2) and 0.32 (2.1%) in CCSD(T) (on the 1 that gave a value). No scored case had Rh or Ir.", "enthalpy_at_25_°C_eV": {"CCSD(T)": 5.15, "ωB97M-V": 5.18, "ωB97M(2)": 5.18}}}, "doses": [{"dose": "Sc(Me-amd)Cp2", "sum": "Sc(Me-amd)Cp2(g) + 1/2 C2* + Si* → ScSi(s) + 5/2 cyclo[CCCCHCH]* + HCN(g) + 1/2 CHCC* + 25/4 H2(g) + N*", "steps": [{"step": "Sc(Me-amd)Cp2(g) → Sc(Me-amd)Cp2*", "rev-vdW-DF2": [-2.62, 0.0, 3.7, 3.7, 3.6], "r²SCAN+rVV10": [-2.67, 0.0, 3.7, 3.7, 3.6], "optB88-vdW": [-2.8, 0.0, 3.7, 3.7, 3.6], "RPBE": [0.06, 0.06, -6.1, -5.9, -5.7]}, {"step": "Sc(Me-amd)Cp2* → Sc(Me-amd)(Cp)* + (Cp)*", "rev-vdW-DF2": [-0.71, 0.1, 12.4, 12.6, 12.7], "r²SCAN+rVV10": [-0.68, 0.09, 12.5, 12.6, 12.7], "optB88-vdW": [-0.67, 0.07, 12.7, 12.8, 12.9], "RPBE": [-1.14, 0.0, 13.0, 13.1, 13.1], "bonds_at_the_saddle": "Sc–C 3.10 Å", "log10_prefactor": 13.4}, {"step": "Sc(Me-amd)(Cp)* → Sc(Me-amd)* + (Cp)*", "rev-vdW-DF2": [1.22, 1.71, -4.7, -1.6, 0.6], "r²SCAN+rVV10": [1.19, 1.7, -4.5, -1.5, 0.7], "optB88-vdW": [1.2, 1.64, -3.9, -0.9, 1.2], "RPBE": [1.04, 1.59, -3.4, -0.5, 1.5], "bonds_at_the_saddle": "Sc–C 3.18 Å", "log10_prefactor": 13.5}, {"step": "Sc(Me-amd)* → Sc(CH3NC(CH3)NCH2)* + H*", "rev-vdW-DF2": [0.11, 1.01, 3.6, 5.2, 6.3], "r²SCAN+rVV10": [0.11, 1.07, 2.9, 4.6, 5.8], "optB88-vdW": [0.07, 1.01, 3.6, 5.2, 6.3], "RPBE": [0.16, 1.1, 2.6, 4.4, 5.6], "bonds_at_the_saddle": "C–H 1.71 Å", "log10_prefactor": 14.1}, {"step": "Sc(CH3NC(CH3)NCH2)* → Sc* + CH3NC(CH3)NCH2*", "rev-vdW-DF2": [1.33, 1.63, -4.8, -1.7, 0.4], "r²SCAN+rVV10": [1.5, 1.83, -6.8, -3.5, -1.1], "optB88-vdW": [1.31, 1.59, -4.3, -1.4, 0.7], "RPBE": [1.13, 1.56, -4.0, -1.1, 0.9], "bonds_at_the_saddle": "Sc–N 4.23 Å", "log10_prefactor": 12.6}, {"step": "CH3NC(CH3)NCH2* → CH3NC(CH3)N* + CH2*", "rev-vdW-DF2": [-0.04, 1.3, 0.6, 2.9, 4.5], "r²SCAN+rVV10": [-0.09, 1.41, -0.6, 1.9, 3.7], "optB88-vdW": [-0.08, 1.22, 1.4, 3.6, 5.1], "RPBE": [-0.13, 0.7, 3.0, 4.7], "bonds_at_the_saddle": "C–N 2.28 Å", "log10_prefactor": 14.3}, {"step": "(Cp)* → cyclo[CCHCHCHCH]* + H*", "times": "2", "rev-vdW-DF2": [0.44, 1.57, -2.5, 0.2, 2.0], "r²SCAN+rVV10": [0.42, 1.66, -3.5, -0.7, 1.3], "optB88-vdW": [0.38, 1.62, -3.1, -0.3, 1.6], "RPBE": [0.47, 1.72, -4.1, -1.2, 0.8], "bonds_at_the_saddle": "C–H 1.59 Å", "log10_prefactor": 13.9}, {"step": "CH3NC(CH3)N* → CH3CNCH3* + N*", "rev-vdW-DF2": [0.52, 1.04, 1.6, 3.4, 4.7], "r²SCAN+rVV10": [0.6, 1.09, 1.1, 3.0, 4.3], "optB88-vdW": [0.5, 1.04, 1.5, 3.3, 4.6], "RPBE": [0.79, 1.46, -2.9, -0.3, 1.5], "bonds_at_the_saddle": "C–N 1.95 Å", "log10_prefactor": 12.5}, {"step": "cyclo[CCHCHCHCH]* → cyclo[CCCHCHCH]* + H*", "times": "2", "rev-vdW-DF2": [0.13, 1.21, 2.5, 4.4, 5.8], "r²SCAN+rVV10": [0.09, 1.25, 2.1, 4.1, 5.5], "optB88-vdW": [0.15, 1.26, 2.0, 4.0, 5.4], "RPBE": [0.4, 1.56, -1.2, 1.3, 3.1], "bonds_at_the_saddle": "C–H 1.82 Å", "log10_prefactor": 15.0}, {"step": "cyclo[CCCHCHCH]* → cyclo[CCCCHCH]* + H*", "times": "2", "rev-vdW-DF2": [0.27, 1.38, -0.9, 1.5, 3.1], "r²SCAN+rVV10": [0.25, 1.43, -1.4, 1.0, 2.8], "optB88-vdW": [0.2, 1.38, -0.9, 1.5, 3.1], "RPBE": [0.27, 1.43, -1.4, 1.0, 2.7], "bonds_at_the_saddle": "C–H 1.66 Å", "log10_prefactor": 13.6}, {"step": "CH3CNCH3* → CH3NCCH2* + H*", "rev-vdW-DF2": [-0.31, 0.74, 5.6, 6.7, 7.4], "r²SCAN+rVV10": [-0.33, 0.8, 5.0, 6.1, 7.0], "optB88-vdW": [-0.32, 0.76, 5.4, 6.5, 7.3], "RPBE": [0.05, 1.14, 1.3, 3.1, 4.4], "bonds_at_the_saddle": "C–H 1.71 Å", "log10_prefactor": 13.1}, {"step": "CH3NCCH2* → CH3NCCH* + H*", "rev-vdW-DF2": [-0.14, 0.87, 5.5, 6.9, 7.8], "r²SCAN+rVV10": [-0.17, 0.9, 5.1, 6.6, 7.6], "optB88-vdW": [-0.21, 0.82, 6.0, 7.3, 8.2], "RPBE": [-0.19, 0.87, 5.4, 6.8, 7.8], "bonds_at_the_saddle": "C–H 1.86 Å", "log10_prefactor": 14.5}, {"step": "CH3NCCH* → CH3N* + CHC*", "rev-vdW-DF2": [0.88, 1.4, -0.9, 1.6, 3.3], "r²SCAN+rVV10": [0.93, 1.47, -1.7, 0.9, 2.8], "optB88-vdW": [0.81, 1.34, -0.3, 2.1, 3.7], "RPBE": [0.96, 1.49, -1.9, 0.7, 2.6], "bonds_at_the_saddle": "C–N 2.18 Å", "log10_prefactor": 13.8}, {"step": "CH3N* → CH2N* + H*", "rev-vdW-DF2": [-0.01, 0.71, 7.3, 8.3, 9.0], "r²SCAN+rVV10": [-0.01, 0.77, 6.7, 7.8, 8.6], "optB88-vdW": [-0.07, 0.71, 7.2, 8.3, 9.0], "RPBE": [-0.14, 0.65, 7.9, 8.8, 9.5], "bonds_at_the_saddle": "C–H 1.69 Å", "log10_prefactor": 14.5}, {"step": "CH2N* → HCN* + H*", "rev-vdW-DF2": [0.19, 0.78, 5.9, 7.1, 7.9], "r²SCAN+rVV10": [0.18, 0.86, 5.0, 6.4, 7.3], "optB88-vdW": [0.11, 0.78, 5.9, 7.1, 7.9], "RPBE": [0.17, 0.87, 4.9, 6.3, 7.2], "bonds_at_the_saddle": "C–H 1.60 Å", "log10_prefactor": 13.9}, {"step": "CHC* → C2* + H*", "rev-vdW-DF2": [-0.18, 0.83, 5.2, 6.5, 7.5], "r²SCAN+rVV10": [-0.22, 0.86, 4.8, 6.2, 7.2], "optB88-vdW": [-0.19, 0.89, 4.5, 6.0, 7.0], "RPBE": [-0.1, 0.98, 3.6, 5.2, 6.3], "bonds_at_the_saddle": "C–H 1.62 Å", "log10_prefactor": 13.8}, {"step": "HCN* → HCN(g)", "rev-vdW-DF2": [1.78, 1.78, -2.2, 1.1, 3.3], "r²SCAN+rVV10": [1.89, 1.89, -3.3, 0.1, 2.5], "optB88-vdW": [1.86, 1.86, -3.0, 0.3, 2.7], "RPBE": [1.28, 1.28, 3.1, 5.4, 7.0], "log10_prefactor": 16.7}, {"step": "CH2* → CH* + H*", "rev-vdW-DF2": [-0.17, 0.93, 4.3, 5.8, 6.9], "r²SCAN+rVV10": [-0.21, 1.01, 3.5, 5.1, 6.3], "optB88-vdW": [-0.22, 0.93, 4.3, 5.8, 6.9], "RPBE": [-0.18, 1.0, 3.5, 5.2, 6.3], "bonds_at_the_saddle": "C–H 1.65 Å", "log10_prefactor": 14.0}, {"step": "C2* + CH* → CHCC*", "rev-vdW-DF2": [-0.28, 1.09, 1.1, 3.1, 4.6], "r²SCAN+rVV10": [-0.22, 1.19, 0.0, 2.2, 3.8], "optB88-vdW": [-0.27, 1.14, 0.6, 2.7, 4.2], "RPBE": [-0.32, 1.17, 0.3, 2.4, 4.0], "bonds_at_the_saddle": "C–C 2.10 Å", "log10_prefactor": 12.7}, {"step": "CHCC* + H* → CHCHC*", "times": "1/2", "rev-vdW-DF2": [-0.42, 1.19, 0.1, 2.3, 3.8], "r²SCAN+rVV10": [-0.43, -1.0, 1.4, 3.1], "optB88-vdW": [-0.4, 1.25, -0.5, 1.8, 3.4], "RPBE": [-0.47, 1.26, -0.6, 1.7, 3.3], "bonds_at_the_saddle": "C–H 1.62 Å", "log10_prefactor": 12.8}, {"step": "CHCHC* + C2* → CCHCHCC*", "times": "1/2", "rev-vdW-DF2": [0.15, 1.11, 0.4, 2.5, 4.0], "r²SCAN+rVV10": [0.25, 1.2, -0.5, 1.7, 3.3], "optB88-vdW": [0.23, 1.18, -0.3, 1.9, 3.5], "RPBE": [0.22, 1.22, -0.7, 1.6, 3.2], "bonds_at_the_saddle": "C–C 1.92 Å", "log10_prefactor": 12.3}, {"step": "CCHCHCC* → cyclo[CCCCHCH]*", "times": "1/2", "rev-vdW-DF2": [-0.82, 0.22, 10.2, 10.7, 11.0], "r²SCAN+rVV10": [-0.88, 0.27, 9.8, 10.3, 10.7], "optB88-vdW": [-0.79, 0.23, 10.2, 10.6, 11.0], "RPBE": [-0.9, 0.24, 10.1, 10.6, 10.9], "bonds_at_the_saddle": "C–C 2.30 Å", "log10_prefactor": 12.6}, {"step": "2 H* → H2*", "times": "25/4", "rev-vdW-DF2": [0.55, 1.13, 2.1, 4.2, 5.7], "r²SCAN+rVV10": [0.62, 1.21, 1.3, 3.5, 5.1], "optB88-vdW": [0.6, 1.19, 1.5, 3.7, 5.2], "RPBE": [0.55, 1.19, 1.5, 3.7, 5.2], "bonds_at_the_saddle": "H–H 1.36 Å", "log10_prefactor": 14.1}, {"step": "H2* → H2(g)", "times": "25/4", "rev-vdW-DF2": [0.22, 0.22, 11.9, 12.1, 12.3], "r²SCAN+rVV10": [0.24, 0.24, 11.7, 11.9, 12.1], "optB88-vdW": [0.22, 0.22, 11.8, 12.1, 12.2], "RPBE": [0.05, 0.05, 13.0, 13.1, 13.1], "log10_prefactor": 14.0}, {"step": "Sc* → Sc(s)"}, {"step": "Sc(s) + Si* → ScSi(s)"}]}, {"dose": "SiH4", "sum": "SiH4(g) + 1/2 N* → 2 H2(g) + 1/4 N2(g) + Si*", "steps": [{"step": "SiH4(g) → SiH4*", "rev-vdW-DF2": [-1.08, 0.0, 5.2, 5.1, 5.1], "r²SCAN+rVV10": [-1.17, 0.0, 5.2, 5.1, 5.1], "optB88-vdW": [-1.11, 0.0, 5.2, 5.1, 5.1], "RPBE": [-0.63, 0.0, 5.2, 5.1, 5.1]}, {"step": "SiH4* → SiH3* + H*", "rev-vdW-DF2": [-0.27, 0.28, 10.5, 11.0, 11.2], "r²SCAN+rVV10": [-0.27, 0.33, 10.0, 10.5, 10.8], "optB88-vdW": [-0.31, 0.3, 10.3, 10.7, 11.1], "RPBE": [-0.31, 0.31, 10.3, 10.7, 11.0], "bonds_at_the_saddle": "Si–H 2.06 Å", "log10_prefactor": 13.4}, {"step": "SiH3* → SiH2* + H*", "rev-vdW-DF2": [-0.17, 0.23, 10.7, 10.9, 11.1], "r²SCAN+rVV10": [-0.18, 0.24, 10.5, 10.8, 11.0], "optB88-vdW": [-0.1, 0.31, 9.8, 10.2, 10.5], "RPBE": [-0.03, 0.41, 8.7, 9.3, 9.7], "bonds_at_the_saddle": "Si–H 1.97 Å", "log10_prefactor": 12.9}, {"step": "SiH2* → SiH* + H*", "rev-vdW-DF2": [-0.46, 0.2, 11.2, 11.6, 11.8], "r²SCAN+rVV10": [-0.52, 0.22, 11.0, 11.4, 11.7], "optB88-vdW": [-0.5, 0.22, 11.1, 11.5, 11.7], "RPBE": [-0.5, 0.22, 11.0, 11.4, 11.7], "bonds_at_the_saddle": "Si–H 2.05 Å", "log10_prefactor": 13.3}, {"step": "SiH* → Si* + H*", "rev-vdW-DF2": [-0.17, 0.4, 9.0, 9.7, 10.2], "r²SCAN+rVV10": [-0.24, 0.42, 8.8, 9.5, 10.1], "optB88-vdW": [-0.21, 0.41, 8.9, 9.6, 10.1], "RPBE": [-0.25, 0.41, 8.9, 9.6, 10.2], "bonds_at_the_saddle": "Si–H 2.40 Å", "log10_prefactor": 13.2}, {"step": "2 H* → H2*", "times": "2", "values": "as above"}, {"step": "H2* → H2(g)", "times": "2", "values": "as above"}, {"step": "2 N* → N2*", "times": "1/4", "note": "Its lowest proposed path had no saddle. Any further barrier is the height of a pose on that path over the lowest one.", "rev-vdW-DF2": [1.14, -0.7, 1.8, 3.6], "r²SCAN+rVV10": [1.19, 1.27, -0.4, 2.1, 3.8], "optB88-vdW": [1.19, 1.34, -1.2, 1.4, 3.2], "RPBE": [0.78, 1.22, 0.1, 2.5, 4.1], "log10_prefactor": 13.2}, {"step": "N2* → N2(g)", "times": "1/4", "rev-vdW-DF2": [0.76, 0.76, 8.2, 9.5, 10.4], "r²SCAN+rVV10": [0.73, 0.73, 8.6, 9.8, 10.7], "optB88-vdW": [0.82, 0.82, 7.6, 9.0, 10.0], "RPBE": [0.24, 0.24, 13.0, 13.1, 13.1], "log10_prefactor": 16.2}]}, {"dose": "H2", "sum": "5/2 cyclo[CCCCHCH]* + 1/2 CHCC* + 5 H2(g) + 1/2 N* → 5/2 CpH(g) + 1/2 HCN(g) + 1/2 C2*", "steps": [{"step": "CHCC* → C2* + CH*", "times": "1/2", "rev-vdW-DF2": [0.28, 1.37, -1.5, 1.0, 2.7], "r²SCAN+rVV10": [0.22, 1.41, -1.9, 0.6, 2.4], "optB88-vdW": [0.27, 1.41, -1.9, 0.6, 2.4], "RPBE": [0.32, 1.49, -2.7, -0.1, 1.8], "bonds_at_the_saddle": "C–C 2.10 Å", "log10_prefactor": 13.0}, {"step": "H2(g) → H2*", "times": "5", "rev-vdW-DF2": [-0.22, 0.0, 5.8, 5.7, 5.7], "r²SCAN+rVV10": [-0.24, 0.0, 5.8, 5.7, 5.7], "optB88-vdW": [-0.22, 0.0, 5.8, 5.7, 5.7], "RPBE": [-0.05, 0.0, 5.1, 5.2, 5.3]}, {"step": "H2* → 2 H*", "times": "5", "rev-vdW-DF2": [-0.55, 0.59, 7.3, 8.2, 8.8], "r²SCAN+rVV10": [-0.62, 0.59, 7.3, 8.1, 8.7], "optB88-vdW": [-0.6, 0.59, 7.3, 8.1, 8.7], "RPBE": [-0.55, 0.64, 6.7, 7.7, 8.3], "bonds_at_the_saddle": "H–H 1.36 Å", "log10_prefactor": 13.3}, {"step": "CH* → C* + H*", "times": "1/2", "rev-vdW-DF2": [0.51, 1.23, 0.9, 3.0, 4.5], "r²SCAN+rVV10": [0.59, 1.33, -0.1, 2.2, 3.8], "optB88-vdW": [0.5, 1.21, 1.2, 3.2, 4.7], "RPBE": [0.7, 0.3, 2.5, 4.1], "bonds_at_the_saddle": "C–H 1.84 Å", "log10_prefactor": 13.8}, {"step": "cyclo[CCCCHCH]* + H* → cyclo[CCCHCHCH]*", "times": "5/2", "rev-vdW-DF2": [-0.27, 1.11, 0.7, 2.8, 4.3], "r²SCAN+rVV10": [-0.25, 1.17, 0.1, 2.3, 3.8], "optB88-vdW": [-0.2, 1.18, 0.0, 2.2, 3.7], "RPBE": [-0.27, 1.17, 0.2, 2.3, 3.9], "bonds_at_the_saddle": "C–H 1.66 Å", "log10_prefactor": 12.6}, {"step": "cyclo[CCCHCHCH]* + H* → cyclo[CCHCHCHCH]*", "times": "5/2", "rev-vdW-DF2": [-0.13, 1.08, 1.9, 3.9, 5.3], "r²SCAN+rVV10": [-0.09, 1.16, 1.1, 3.2, 4.7], "optB88-vdW": [-0.15, 1.11, 1.6, 3.7, 5.1], "RPBE": [-0.4, 1.15, 1.1, 3.2, 4.7], "bonds_at_the_saddle": "C–H 1.82 Å", "log10_prefactor": 13.4}, {"step": "cyclo[CCHCHCHCH]* + H* → (Cp)*", "times": "5/2", "rev-vdW-DF2": [-0.44, 1.13, 1.2, 3.3, 4.8], "r²SCAN+rVV10": [-0.42, 1.24, 0.0, 2.3, 3.9], "optB88-vdW": [-0.38, 1.25, 0.0, 2.3, 3.9], "RPBE": [-0.47, 1.26, -0.1, 2.2, 3.8], "bonds_at_the_saddle": "C–H 1.59 Å", "log10_prefactor": 13.2}, {"step": "(Cp)* + H* → CpH*", "times": "5/2", "rev-vdW-DF2": [0.98, 1.2, 0.1, 2.3, 3.9], "r²SCAN+rVV10": [1.05, 1.3, -1.0, 1.4, 3.1], "optB88-vdW": [1.03, 1.28, -0.8, 1.6, 3.3], "RPBE": [1.17, 1.3, -1.0, 1.5, 3.2], "bonds_at_the_saddle": "C–H 1.38 Å", "log10_prefactor": 12.9}, {"step": "CpH* → CpH(g)", "times": "5/2", "rev-vdW-DF2": [1.43, 1.43, 1.7, 4.3, 6.1], "r²SCAN+rVV10": [1.5, 1.5, 0.9, 3.7, 5.6], "optB88-vdW": [1.49, 1.49, 1.0, 3.8, 5.7], "RPBE": [0.31, 0.31, 13.0, 13.1, 13.1], "log10_prefactor": 16.9}, {"step": "C* + N* → CN*", "times": "1/2", "rev-vdW-DF2": [-0.91, 1.04, 2.2, 4.1, 5.5], "r²SCAN+rVV10": [-1.04, 1.02, 2.4, 4.3, 5.6], "optB88-vdW": [-0.96, 1.01, 2.5, 4.4, 5.7], "RPBE": [-1.39, 0.86, 4.1, 5.7, 6.8], "bonds_at_the_saddle": "C–N 2.06 Å", "log10_prefactor": 13.2}, {"step": "CN* + H* → HCN*", "times": "1/2", "rev-vdW-DF2": [0.59, 1.15, 0.8, 2.9, 4.3], "r²SCAN+rVV10": [0.69, 1.25, -0.4, 1.9, 3.5], "optB88-vdW": [0.64, 1.23, -0.2, 2.1, 3.7], "RPBE": [0.65, 1.23, -0.1, 2.1, 3.7], "bonds_at_the_saddle": "C–H 1.42 Å", "log10_prefactor": 13.0}, {"step": "HCN* → HCN(g)", "times": "1/2", "values": "as above"}]}]}, "competing_reactions": {"fastest_steps_of_each_reactant_and_ligand": {"Sc(Me-amd)Cp2*": [{"step": "Sc(Me-amd)Cp2* → Sc(Me-amd)(Cp)* + (Cp)*", "values": "as above"}, {"step": "Sc(Me-amd)Cp2* → Sc(cyclo[CCHCHCHCH])(Me-amd)(Cp)* + H*", "rev-vdW-DF2": [-0.24, 0.94, 5.0, 6.5, 7.5], "r²SCAN+rVV10": [-0.31, 0.99, 4.4, 6.0, 7.2], "optB88-vdW": [-0.29, 0.95, 4.9, 6.4, 7.5], "RPBE": [-0.32, 0.95, 4.9, 6.4, 7.5], "bonds_at_the_saddle": "C–H 1.67 Å", "log10_prefactor": 14.7}, {"step": "Sc(Me-amd)Cp2* → ScCp2* + Me-amd*", "rev-vdW-DF2": [-0.17, 0.87, 4.5, 6.2, 7.3], "r²SCAN+rVV10": [-0.22, 0.84, 4.9, 6.5, 7.6], "optB88-vdW": [-0.09, 0.85, 4.7, 6.3, 7.5], "RPBE": [-0.82, 0.54, 8.1, 9.1, 9.8], "bonds_at_the_saddle": "Sc–N 2.65 Å", "log10_prefactor": 13.8}, {"step": "Sc(Me-amd)Cp2* → Sc(Me-amd)Cp2(g)", "rev-vdW-DF2": [2.62, 2.62, -5.8, -0.9, 2.4], "r²SCAN+rVV10": [2.67, 2.67, -6.3, -1.4, 2.0], "optB88-vdW": [2.8, 2.8, -7.7, -2.6, 1.0], "RPBE": [-0.06, 0.0, 13.0, 13.1, 13.1], "log10_prefactor": 22.1}], "SiH4*": [{"step": "SiH4* → SiH3* + H*", "values": "as above"}, {"step": "SiH4* → SiH4(g)", "rev-vdW-DF2": [1.08, 1.08, 4.1, 6.0, 7.4], "r²SCAN+rVV10": [1.17, 1.17, 3.1, 5.2, 6.7], "optB88-vdW": [1.11, 1.11, 3.8, 5.8, 7.2], "RPBE": [0.63, 0.63, 8.9, 10.0, 10.8], "log10_prefactor": 15.6}], "H2*": [{"step": "H2* → H2(g)", "values": "as above"}, {"step": "H2* → 2 H*", "values": "as above"}], "Me-amd*": [{"step": "Me-amd* → CH3NC(CH3)NCH2* + H*", "rev-vdW-DF2": [0.45, 1.42, -0.4, 1.9, 3.6], "r²SCAN+rVV10": [0.49, 1.54, -1.6, 0.9, 2.7], "optB88-vdW": [0.4, 1.45, -0.7, 1.7, 3.4], "RPBE": [0.57, 1.53, -1.6, 0.9, 2.7], "bonds_at_the_saddle": "C–H 1.84 Å", "log10_prefactor": 14.4}, {"step": "Me-amd* → CH3CNCH3* + CH3N*", "rev-vdW-DF2": [0.76, 1.65, -4.0, -1.2, 0.8], "r²SCAN+rVV10": [0.86, 1.8, -5.7, -2.6, -0.3], "optB88-vdW": [0.73, 1.56, -3.2, -0.5, 1.5], "RPBE": [0.98, 2.02, -8.0, -4.5, -2.0], "bonds_at_the_saddle": "N–C 2.12 Å", "log10_prefactor": 13.3}], "(Cp)*": [{"step": "(Cp)* → cyclo[CCHCHCHCH]* + H*", "values": "as above"}]}, "the_precursor_alone": {"about": "One dose and purge of the precursor on the clean face at 400 °C, in rev-vdW-DF2's simulation.", "gases_given_off_less_taken_up_per_nm2": {"H2(g)": 3.6, "Sc(Me-amd)Cp2(g)": -0.86, "CpH(g)": 0.0084}, "left_on_each_nm2": {"cyclo[CCCCHCH]*": 1.3, "N*": 0.48, "Sc(Me-amd)(Cp)*": 0.41, "CN*": 0.39, "CHCC*": 0.27, "C*": 0.11}, "one_of_its_routes": "Sc(Me-amd)Cp2(g) → Sc(Me-amd)(Cp)* + cyclo[CCCCHCH]* + 3/2 H2(g)", "steps": [{"step": "Sc(Me-amd)Cp2(g) → Sc(Me-amd)Cp2*", "values": "as above"}, {"step": "Sc(Me-amd)Cp2* → Sc(Me-amd)(Cp)* + (Cp)*", "values": "as above"}, {"step": "(Cp)* → cyclo[CCHCHCHCH]* + H*", "values": "as above"}, {"step": "cyclo[CCHCHCHCH]* → cyclo[CCCHCHCH]* + H*", "values": "as above"}, {"step": "cyclo[CCCHCHCH]* → cyclo[CCCCHCH]* + H*", "values": "as above"}, {"step": "2 H* → H2*", "times": "3/2", "values": "as above"}, {"step": "H2* → H2(g)", "times": "3/2", "values": "as above"}]}, "by_thermodynamics": {"about": "Each reactant's most favourable overall reaction by itself or with the film, whatever its rate, among the calculated solids and this network's gases, by rev-vdW-DF2's free energy at 300 °C.", "Sc(Me-amd)Cp2": {"reaction": "21/2 ScSi(s) + Sc(Me-amd)Cp2(g) → 19/2 ScH2(s) + 2 ScN(s) + 21/2 SiC(s) + 7/2 C(s)", "agreement": "The functionals agree on the sign at 300 °C, where they differ by up to 9.52 eV, or 87% of its mean size."}, "SiH4": {"reaction": "SiH4(g) → Si(s) + 2 H2(g)", "agreement": "The functionals agree on the sign at 300 °C, where they differ by up to 0.24 eV, or 32% of its mean size."}, "H2": "none"}, "decomposition_in_the_gas": {"method": "Single points in Gaussian bases in our DFT code, on PBE0-D3(BJ) structures, for the single steps that a search with the learned potential OrbMol-v2 found likeliest. Saddles have transition-state theory's rates, and bonds that break without one a ceiling, from rejoining at every collision. The rates are for 10 Pa of the vapour in 100 Pa of N2, and are forward ones alone, so less is lost where the products rejoin. Surfaces, chains and routes of several steps aren't counted, and can be far faster. Against 5 measured rates of silanes' and aluminium alkyls' eliminations at high pressure, the rates were off by a mean factor of 18.1 in ωB97M-V, 19.8 in PBE0-D3(BJ) and 86.0 in r²SCAN-D4. As free-energy barriers, in ωB97M-V, 8 differences between them of over 0.2 eV (0.68 on average) were 29% off, and 100% had the right sign. So ωB97M-V missed our pass mark (tenfold, with differences under 50% off and 85% right in sign). No transition metal's rate was checked, nor the slowing at low pressure. These rates aren't in the simulation.", "Sc(Me-amd)Cp2": {"fastest_at_400_°C": "Sc(Me-amd)Cp2 → Sc(CH3)Cp2 + CH3NCNCH3", "doubts": ["The total lacks Sc(Me-amd)Cp2 → ScHCp2 + CH3NC(CH3)NCH2, which has no rate but may be faster."], "log10 of a ceiling on the calculated channels' forward rate per second at 200, 300 and 400 °C": {"ωB97M-V": [-14.4, -9.5, -6.1], "PBE0-D3(BJ)": [-13.9, -8.6, -5.5], "r²SCAN-D4": [-12.3, -7.7, -4.3], "ωB97M(2)": [-14.4, -9.6, -6.1], "CCSD(T)": [-14.2, -9.4, -6.0]}}, "SiH4": {"fastest_at_400_°C": "SiH4 → SiH2 + H2", "doubts": ["This molecule is one of the check's. At 837 °C and high pressure, ωB97M-V's rate for single molecules is 7.4 times too slow."], "log10 of the calculated channels' forward rate per second at 200, 300 and 400 °C": {"ωB97M-V": [-13.9, -9.4, -6.3], "PBE0-D3(BJ)": [-14.8, -10.2, -6.9], "r²SCAN-D4": [-15.2, -10.5, -7.2], "ωB97M(2)": [-14.9, -10.2, -7.0], "CCSD(T)": [-14.4, -9.8, -6.7]}}, "H2": {"fastest_at_400_°C": "H2 → 2 H", "log10 of a ceiling on the calculated channels' forward rate per second at 200, 300 and 400 °C": {"ωB97M-V": [-39.8, -31.6, -25.8], "PBE0-D3(BJ)": [-38.0, -30.1, -24.5], "r²SCAN-D4": [-39.4, -31.3, -25.6], "ωB97M(2)": [-39.8, -31.6, -25.8], "CCSD(T)": [-40.2, -31.9, -26.1]}}}}, "simulated_growth": {"about": "Simulated every 25 °C. Growth is the metal's atoms a nm² in the last cycle, and counts from 0.15. It's unlimited, as in chemical vapour deposition, if it's over 30 or if a dose of the precursor by itself still deposits over a quarter as much after 200 to 1,900 s of it, on the shared steps, which lack any traps or routes that this cycle's add. That deposit may then still be changing, by tenfold or more. What one reactant deposits otherwise is named at about that share, and etching is a net loss of the metal. Such rates assume an endless supply of gas. Self-limited growth needn't be saturated, since the cycle may clear the residues that stop a reactant by itself. A window is where growth is self-limited, the metal's share of the deposit is within 9 at.% of the film's, the precursor doesn't go on depositing with its residues, and no foreign solid is named. One is named only if it's favoured at the end of every dose (in unlimited growth, of the precursor's), among the elements and the incomplete set of compounds, nearly all binary, that were calculated. The face also has to hold over one atom a nm² of each of its foreign elements, even if only in whole ligands, so a solid may be favoured within a window too. Of several, the one that gains most for each of its atoms is named, though another may be more stable. All four functionals put every checked deposition from a halide, a carbonyl or RuO4 too far uphill, by about half of its enthalpy's mean size, so a lack of growth, or etching, may be false even where they agree.", "doubt": "As the precursor lands, a ligand already lets go of much of its hold on the metal, so its binding includes that, and its first barriers aren't those of the whole molecule. Whether a search finds such a form is partly chance, and can make similar precursors' binding differ by over 2 eV. The precursor's carbon has no sink in the model's main runs, so any that stays shuts the face, and limits the growth by assumption. A lack of deposition by the precursor alone, or a window's upper end, is therefore no sign that it's stable. In the other limit, if its carbon can also become graphite with no barrier, which may be too easy, the precursor alone first goes on depositing at 450 °C in rev-vdW-DF2. Only bare C atoms and chains become graphite, so any other fragments can jam the face, and delay that by over 100 K. Near or below the simulated amounts of N*, DFT's layers rebuild the face or react, so their saturation is unsure, and a real face may go on reacting.", "rev-vdW-DF2": {"outcomes": {"50 °C": "no growth of ScSi", "75 to 425 °C": "no growth of ScSi, with solid SiC favoured", "450 to 650 °C": "self-limited growth, with solid SiC favoured"}, "°C": [100, 150, 200, 250, 300, 350, 400], "Sc in a cycle": [0, 0, 0, 0, 0, 0.029, 0.069], "Si in a cycle": [0, 0, 0, 0, 0, 0.029, 0.069], "Sc from the precursor alone, with no sink for its carbon": [0, 0, 0, 0, 0, 0.026, 0], "Sc from the precursor alone, if its residues can form solids, and its carbon graphite, with no barrier": [0, 0, 0, 0, 0, 0.021, 0.049], "still_changing_in_the_last_cycle": "350 to 375 °C", "C left in broken ligands by its first dose": [0, 0.0077, 0.18, 2.8, 5.8, 6.4, 8.1], "at_400_°C_where_the_cycles_give_no_growth": {"left_on_each_nm2": {"Si*": 20, "N*": 9.3, "cyclo[CCCCHCH]*": 0.63, "C2*": 0.16}}}, "r²SCAN+rVV10": {"outcomes": {"50 to 75 °C": "no growth of ScSi", "100 to 500 °C": "no growth of ScSi, with solid SiC favoured", "525 to 650 °C": "self-limited growth, with solid SiC favoured"}, "°C": [100, 150, 200, 250, 300, 350, 400], "Sc in a cycle": [0, 0, 0, 0, 0, 0, 0], "Si in a cycle": [0, 0, 0, 0, 0, 0, 0], "Sc from the precursor alone, with no sink for its carbon": [0, 0, 0, 0, 0, 0, 0.0099], "Sc from the precursor alone, if its residues can form solids, and its carbon graphite, with no barrier": [0, 0, 0, 0, 0, 0, 0.014], "still_changing_in_the_last_cycle": "450 °C", "C left in broken ligands by its first dose": [0, 0, 0.07, 0.87, 5.6, 7.5, 11], "at_400_°C_where_the_cycles_give_no_growth": {"left_on_each_nm2": {"Si*": 20, "N*": 4.2, "Sc(cyclo[CCHCHCHCH])(Cp)*": 1.5}, "most_limiting_step": "The face is still slowly filling with N, of which the doses remove less than they bring."}}, "optB88-vdW": {"outcomes": {"50 to 450 °C": "no growth of ScSi, with solid SiC favoured", "475 to 650 °C": "self-limited growth, with solid SiC favoured"}, "°C": [100, 150, 200, 250, 300, 350, 400], "Sc in a cycle": [0, 0, 0, 0, 0, 0.024, 0.028], "Si in a cycle": [0, 0, 0, 0, 0, 0.024, 0.028], "Sc from the precursor alone, with no sink for its carbon": [0, 0, 0, 0, 0, 0.026, 0], "Sc from the precursor alone, if its residues can form solids, and its carbon graphite, with no barrier": [0, 0, 0, 0, 0, 0.029, 0.0052], "still_changing_in_the_last_cycle": "350 to 425 °C", "C left in broken ligands by its first dose": [0, 0.015, 0.2, 1.9, 6.1, 6.8, 8.9], "at_400_°C_where_the_cycles_give_no_growth": {"left_on_each_nm2": {"Si*": 18, "N*": 11, "cyclo[CCCCHCH]*": 0.31, "C2*": 0.29}, "most_limiting_step": "None was found within a few cycles, but making HCN* → HCN(g) ten times faster both ways helps later. Over the last 20 of 200 more cycles the mean growth is 0.042 with that haste, and 0.012 without. No other step was followed so long."}}, "RPBE": {"outcomes": {"50 to 650 °C": "no growth of ScSi"}, "°C": [100, 150, 200, 250, 300, 350, 400], "Sc in a cycle": [0, 0, 0, 0, 0, 0, 0], "Si in a cycle": [0, 0, 0, 0, 0, 0, 0], "Sc from the precursor alone, with no sink for its carbon": [0, 0, 0, 0, 0, 0, 0], "Sc from the precursor alone, if its residues can form solids, and its carbon graphite, with no barrier": [0, 0, 0, 0, 0, 0, 0], "C left in broken ligands by its first dose": [0, 0, 0, 0, 0, 0, 0], "at_400_°C_where_the_cycles_give_no_growth": {"left_on_each_nm2": {"Si*": 18}, "most_limiting_step": "Sc(Me-amd)Cp2* → Sc(Me-amd)(Cp)* + (Cp)*, in the dose and purge of Sc(Me-amd)Cp2. Its barrier on the bare face is 0.00 eV. Made ten times faster both ways, it raises the growth a few cycles later from 3e-05 to 5.5e-05, the most of 43 tried that pile up no residue. Over the last 20 of 200 more cycles the mean growth is 5.5e-05 with that haste, and 3e-05 without."}}, "rev-vdW-DF2, if every adsorbate crowds every other": {"50 to 250 °C": "no growth of ScSi", "275 to 450 °C": "no growth of ScSi, with solid SiC favoured", "475 to 650 °C": "no growth of ScSi"}}, "one_simulated_cycle": {"about": "Cycle 73 of rev-vdW-DF2's simulation at 450 °C, on each nm². Only the largest amounts are given.", "doses": [{"dose": "Sc(Me-amd)Cp2", "gases_given_off_less_taken_up": {"H2(g)": 1.2, "Sc(Me-amd)Cp2(g)": -0.18, "HCN(g)": 0.031, "N2(g)": 0.026}, "left_after_its_purge": {"Si*": 20, "N*": 3.5, "cyclo[CCCCHCH]*": 1.8, "C2*": 0.51, "CHCC*": 0.48, "CN*": 0.15}, "change_in_solids": {"ScSi(s)": 0.17}}, {"dose": "SiH4", "gases_given_off_less_taken_up": {"H2(g)": 0.43, "SiH4(g)": -0.18, "N2(g)": 0.052, "HCN(g)": 0.012}, "left_after_its_purge": {"Si*": 20, "N*": 3.4, "cyclo[CCCCHCH]*": 1.7, "C2*": 0.65, "CHCC*": 0.46, "CN*": 0.14}, "change_in_solids": {}}, {"dose": "H2", "gases_given_off_less_taken_up": {"H2(g)": -1.0, "CpH(g)": 0.4, "C2H2(g)": 0.18, "HCN(g)": 0.094, "N2(g)": 0.035, "CH4(g)": 0.034, "C2H4(g)": 0.0066}, "left_after_its_purge": {"Si*": 20, "N*": 3.3, "cyclo[CCCCHCH]*": 1.3, "C2*": 0.63, "CHCC*": 0.31, "CN*": 0.1}, "change_in_solids": {}}]}, "simulated_window_up_to_400_°C": {"rev-vdW-DF2": "none", "r²SCAN+rVV10": "none", "optB88-vdW": "none", "RPBE": "none", "agreement": "No functional has one.", "rev-vdW-DF2, if every adsorbate crowds every other": "none"}}